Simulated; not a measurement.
{"material": "amorphous Ge₀.₆Hf₀.₄O₁.₂₂N₀.₅₂ on 4H-SiC", "family": "amorphous insulators on GaN and silicon carbide", "design": {"channel": "4H-SiC", "host": "Ge", "guest": "Hf", "share": 0.4, "nitrogen": 0.3}, "what": "one periodic stack of amorphous Ge₀.₆Hf₀.₄O₁.₂₂N₀.₅₂ and 4H-SiC(0001), with two interfaces", "formula": "Hf16C120Ge24H24N24O56Si120", "method": "Quenched from the melt with the learned potential PET-MAD, and partly relaxed in r²SCAN with the channel's inner planes held. The barriers use this stack's line-up, HSE06 edges for the channel, and dielectric-dependent PBE0 edges for the vibrating glass. The channel is two mirrored halves, whose backs are capped with hydrogen and face each other across a gap.", "check_against_measurements": {"summary": "Barriers for holes were compared with 18 photoemission values from three groups, mostly of simple oxides on GaN. A change of insulator within one group's values was 0.63 eV off, against 1.03 eV for predicting no change, but among the metal oxides alone it was hardly better than predicting no change. Barriers for electrons failed the same check (1.6 eV off, no better than no change), and oxynitrides, the interface's own dipole and the other properties are unchecked.", "properties": {"barrier for holes": {"bar": "missed, with an error in a change of 0.63 eV, where 0.5 was allowed and predicting no change gives 1.03", "least_change_taken_as_resolved": "0.65 eV"}}, "failed": {"barrier for electrons": "an error in a change of 1.63 eV, against a bar of 0.50 and 1.60 for predicting no change"}}, "known_limit": "Against 12 measured cases on GaN and SiC, ten of this method's conduction edges were within about 0.8 eV, as often high as low. MgO's was about 3 eV too low, and that of an oxide of Al and Ti 1.5 eV too high. So a change in the barrier for electrons between insulators was no better than predicting none.", "caveats": ["By our own rule, a cell is partly crystallised if its cations' strongest Bragg peak is over half a perfect crystal's. Glassy ones have 0.15 to 0.4 of it, and some lie between.", "The hybrid's gaps of these glasses can miss those of real films by about 2 eV either way. Silica's is 9.9 eV against a measured 8.9 (Afanas'ev and Stesmans, 2000), and MgO's barriers on GaN are 2.3 eV for holes and 0.1 for electrons, against a measured 1.2 and 2.8 (Supardan and colleagues, 2019)."], "quench_ps": 13.8, "partly_crystallised": false, "strongest_bragg_peak_of_the_cations": 0.205, "barriers_ev": {"electrons": 0.712, "holes": 0.888}, "r2scan_gap_at_one_k_point_ev": 2.146, "largest_force_left_ev_angstrom": 0.085, "structure_from_learned_potential": {"lattice_angstrom": [[9.228, 5.328, 0.0], [-9.228, 5.328, 0.0], [0.0, 0.0, 45.38]], "sites_fractional": [["Si", 0.9995, 0.502, 0.603], ["Si", 0.165, 0.8374, 0.6057], ["Si", 0.997, 0.9981, 0.6038], ["Si", 0.1653, 0.3325, 0.6027], ["Si", 0.3338, 0.6683, 0.6028], ["Si", 0.3352, 0.1701, 0.6038], ["Si", 0.5012, 0.5032, 0.6017], ["Si", 0.6663, 0.8362, 0.6024], ["Si", 0.4997, 0.0026, 0.6051], ["Si", 0.6698, 0.341, 0.605], ["Si", 0.8327, 0.6652, 0.6027], ["Si", 0.84, 0.1754, 0.6055], ["C", 0.1671, 0.6708, 0.5912], ["C", 0.333, 0.0014, 0.591], ["C", 0.1656, 0.165, 0.5903], ["C", 0.3328, 0.5005, 0.5894], ["C", 0.4998, 0.8367, 0.5898], ["C", 0.5026, 0.3366, 0.5899], ["C", 0.6674, 0.6692, 0.5888], ["C", 0.8335, 0.0049, 0.5905], ["C", 0.6687, 0.1712, 0.5924], ["C", 0.8337, 0.5008, 0.5892], ["C", 0.9999, 0.8338, 0.5899], ["C", 0.0017, 0.3373, 0.5893], ["Si", 0.1666, 0.6678, 0.5487], ["Si", 0.3329, 0.9998, 0.5489], ["Si", 0.1662, 0.1658, 0.5485], ["Si", 0.3331, 0.5, 0.548], ["Si", 0.5001, 0.8343, 0.5483], ["Si", 0.5008, 0.3338, 0.5483], ["Si", 0.667, 0.6671, 0.5478], ["Si", 0.8334, 0.0012, 0.5486], ["Si", 0.6671, 0.1676, 0.5494], ["Si", 0.833, 0.4997, 0.548], ["Si", 0.0004, 0.8336, 0.5484], ["Si", 0.9999, 0.3337, 0.5481], ["C", 0.1667, 0.5, 0.5346], ["C", 0.3333, 0.8333, 0.5346], ["C", 0.1667, 1.0, 0.5346], ["C", 0.3333, 0.3333, 0.5346], ["C", 0.5, 0.6667, 0.5346], ["C", 0.5, 0.1667, 0.5346], ["C", 0.6667, 0.5, 0.5346], ["C", 0.8333, 0.8333, 0.5346], ["C", 0.6667, 1.0, 0.5346], ["C", 0.8333, 0.3333, 0.5346], ["C", 0.0, 0.6667, 0.5346], ["C", 0.0, 0.1667, 0.5346], ["Si", 0.1667, 0.5, 0.4929], ["Si", 0.3333, 0.8333, 0.4929], ["Si", 0.1667, 1.0, 0.4929], ["Si", 0.3333, 0.3333, 0.4929], ["Si", 0.5, 0.6667, 0.4929], ["Si", 0.5, 0.1667, 0.4929], ["Si", 0.6667, 0.5, 0.4929], ["Si", 0.8333, 0.8333, 0.4929], ["Si", 0.6667, 1.0, 0.4929], ["Si", 0.8333, 0.3333, 0.4929], ["Si", 0.0, 0.6667, 0.4929], ["Si", 0.0, 0.1667, 0.4929], ["C", 0.1667, 0.6667, 0.479], ["C", 0.3333, 0.0, 0.479], ["C", 0.1667, 0.1667, 0.479], ["C", 0.3333, 0.5, 0.479], ["C", 0.5, 0.8333, 0.479], ["C", 0.5, 0.3333, 0.479], ["C", 0.6667, 0.6667, 0.479], ["C", 0.8333, 0.0, 0.479], ["C", 0.6667, 0.1667, 0.479], ["C", 0.8333, 0.5, 0.479], ["C", 0.0, 0.8333, 0.479], ["C", 0.0, 0.3333, 0.479], ["Si", 0.1667, 0.6667, 0.4374], ["Si", 0.3333, 0.0, 0.4374], ["Si", 0.1667, 0.1667, 0.4374], ["Si", 0.3333, 0.5, 0.4374], ["Si", 0.5, 0.8333, 0.4374], ["Si", 0.5, 0.3333, 0.4374], ["Si", 0.6667, 0.6667, 0.4374], ["Si", 0.8333, 0.0, 0.4374], ["Si", 0.6667, 0.1667, 0.4374], ["Si", 0.8333, 0.5, 0.4374], ["Si", 0.0, 0.8333, 0.4374], ["Si", 0.0, 0.3333, 0.4374], ["C", 1.0, 0.5, 0.4237], ["C", 0.1667, 0.8333, 0.4237], ["C", 0.0, 0.0, 0.4237], ["C", 0.1667, 0.3333, 0.4237], ["C", 0.3333, 0.6667, 0.4237], ["C", 0.3333, 0.1667, 0.4237], ["C", 0.5, 0.5, 0.4237], ["C", 0.6667, 0.8333, 0.4237], ["C", 0.5, 1.0, 0.4237], ["C", 0.6667, 0.3333, 0.4237], ["C", 0.8333, 0.6667, 0.4237], ["C", 0.8333, 0.1667, 0.4237], ["Si", 1.0, 0.5, 0.3819], ["Si", 0.1667, 0.8333, 0.3819], ["Si", 0.0, 0.0, 0.3819], ["Si", 0.1667, 0.3333, 0.3819], ["Si", 0.3333, 0.6667, 0.3819], ["Si", 0.3333, 0.1667, 0.3819], ["Si", 0.5, 0.5, 0.3819], ["Si", 0.6667, 0.8333, 0.3819], ["Si", 0.5, 1.0, 0.3819], ["Si", 0.6667, 0.3333, 0.3819], ["Si", 0.8333, 0.6667, 0.3819], ["Si", 0.8333, 0.1667, 0.3819], ["C", 0.1667, 0.6667, 0.368], ["C", 0.3333, 0.0, 0.368], ["C", 0.1667, 0.1667, 0.368], ["C", 0.3333, 0.5, 0.368], ["C", 0.5, 0.8333, 0.368], ["C", 0.5, 0.3333, 0.368], ["C", 0.6667, 0.6667, 0.368], ["C", 0.8333, 0.0, 0.368], ["C", 0.6667, 0.1667, 0.368], ["C", 0.8333, 0.5, 0.368], ["C", 0.0, 0.8333, 0.368], ["C", 0.0, 0.3333, 0.368], ["H", 0.1667, 0.6667, 0.3445], ["H", 0.3333, 0.0, 0.3445], ["H", 0.1667, 0.1667, 0.3445], ["H", 0.3333, 0.5, 0.3445], ["H", 0.5, 0.8333, 0.3445], ["H", 0.5, 0.3333, 0.3445], ["H", 0.6667, 0.6667, 0.3445], ["H", 0.8333, 0.0, 0.3445], ["H", 0.6667, 0.1667, 0.3445], ["H", 0.8333, 0.5, 0.3445], ["H", 0.0, 0.8333, 0.3445], ["H", 0.0, 0.3333, 0.3445], ["Si", 0.9926, 0.5053, 0.9974], ["Si", 0.1629, 0.8343, 0.0011], ["Si", 0.0041, 0.0049, 0.9978], ["Si", 0.1608, 0.3367, 0.0012], ["Si", 0.323, 0.665, 0.9986], ["Si", 0.3339, 0.1733, 0.0011], ["Si", 0.4933, 0.5015, 0.9989], ["Si", 0.6645, 0.8366, 0.9988], ["Si", 0.4976, 0.0015, 0.0071], ["Si", 0.6648, 0.3407, 0.9999], ["Si", 0.8293, 0.6717, 0.0012], ["Si", 0.8369, 0.1694, 0.9976], ["C", 0.1605, 0.6677, 0.0136], ["C", 0.3308, 0.0022, 0.0144], ["C", 0.1657, 0.1702, 0.0141], ["C", 0.3295, 0.5032, 0.0141], ["C", 0.4953, 0.8329, 0.0131], ["C", 0.4989, 0.3376, 0.014], ["C", 0.6608, 0.6691, 0.0135], ["C", 0.8344, 0.0024, 0.0123], ["C", 0.6669, 0.1698, 0.0117], ["C", 0.8304, 0.5036, 0.0143], ["C", 0.9993, 0.8381, 0.0138], ["C", 0.9939, 0.3382, 0.0132], ["Si", 0.1647, 0.6656, 0.0553], ["Si", 0.3324, 0.0, 0.0566], ["Si", 0.1661, 0.1673, 0.0555], ["Si", 0.3327, 0.5005, 0.0553], ["Si", 0.4991, 0.8322, 0.0558], ["Si", 0.4999, 0.3351, 0.0555], ["Si", 0.6654, 0.667, 0.0552], ["Si", 0.8346, 0.0005, 0.0546], ["Si", 0.6678, 0.1679, 0.0556], ["Si", 0.8334, 0.5008, 0.0555], ["Si", 0.9996, 0.8342, 0.0554], ["Si", 0.9988, 0.3345, 0.0549], ["C", 0.1667, 0.5, 0.0692], ["C", 0.3333, 0.8333, 0.0692], ["C", 0.1667, 1.0, 0.0692], ["C", 0.3333, 0.3333, 0.0692], ["C", 0.5, 0.6667, 0.0692], ["C", 0.5, 0.1667, 0.0692], ["C", 0.6667, 0.5, 0.0692], ["C", 0.8333, 0.8333, 0.0692], ["C", 0.6667, 1.0, 0.0692], ["C", 0.8333, 0.3333, 0.0692], ["C", 0.0, 0.6667, 0.0692], ["C", 0.0, 0.1667, 0.0692], ["Si", 0.1667, 0.5, 0.111], ["Si", 0.3333, 0.8333, 0.111], ["Si", 0.1667, 1.0, 0.111], ["Si", 0.3333, 0.3333, 0.111], ["Si", 0.5, 0.6667, 0.111], ["Si", 0.5, 0.1667, 0.111], ["Si", 0.6667, 0.5, 0.111], ["Si", 0.8333, 0.8333, 0.111], ["Si", 0.6667, 1.0, 0.111], ["Si", 0.8333, 0.3333, 0.111], ["Si", 0.0, 0.6667, 0.111], ["Si", 0.0, 0.1667, 0.111], ["C", 0.1667, 0.6667, 0.1249], ["C", 0.3333, 0.0, 0.1249], ["C", 0.1667, 0.1667, 0.1249], ["C", 0.3333, 0.5, 0.1249], ["C", 0.5, 0.8333, 0.1249], ["C", 0.5, 0.3333, 0.1249], ["C", 0.6667, 0.6667, 0.1249], ["C", 0.8333, 0.0, 0.1249], ["C", 0.6667, 0.1667, 0.1249], ["C", 0.8333, 0.5, 0.1249], ["C", 0.0, 0.8333, 0.1249], ["C", 0.0, 0.3333, 0.1249], ["Si", 0.1667, 0.6667, 0.1665], ["Si", 0.3333, 0.0, 0.1665], ["Si", 0.1667, 0.1667, 0.1665], ["Si", 0.3333, 0.5, 0.1665], ["Si", 0.5, 0.8333, 0.1665], ["Si", 0.5, 0.3333, 0.1665], ["Si", 0.6667, 0.6667, 0.1665], ["Si", 0.8333, 0.0, 0.1665], ["Si", 0.6667, 0.1667, 0.1665], ["Si", 0.8333, 0.5, 0.1665], ["Si", 0.0, 0.8333, 0.1665], ["Si", 0.0, 0.3333, 0.1665], ["C", 1.0, 0.5, 0.1802], ["C", 0.1667, 0.8333, 0.1802], ["C", 0.0, 0.0, 0.1802], ["C", 0.1667, 0.3333, 0.1802], ["C", 0.3333, 0.6667, 0.1802], ["C", 0.3333, 0.1667, 0.1802], ["C", 0.5, 0.5, 0.1802], ["C", 0.6667, 0.8333, 0.1802], ["C", 0.5, 1.0, 0.1802], ["C", 0.6667, 0.3333, 0.1802], ["C", 0.8333, 0.6667, 0.1802], ["C", 0.8333, 0.1667, 0.1802], ["Si", 1.0, 0.5, 0.2219], ["Si", 0.1667, 0.8333, 0.2219], ["Si", 0.0, 0.0, 0.2219], ["Si", 0.1667, 0.3333, 0.2219], ["Si", 0.3333, 0.6667, 0.2219], ["Si", 0.3333, 0.1667, 0.2219], ["Si", 0.5, 0.5, 0.2219], ["Si", 0.6667, 0.8333, 0.2219], ["Si", 0.5, 1.0, 0.2219], ["Si", 0.6667, 0.3333, 0.2219], ["Si", 0.8333, 0.6667, 0.2219], ["Si", 0.8333, 0.1667, 0.2219], ["C", 0.1667, 0.6667, 0.2358], ["C", 0.3333, 0.0, 0.2358], ["C", 0.1667, 0.1667, 0.2358], ["C", 0.3333, 0.5, 0.2358], ["C", 0.5, 0.8333, 0.2358], ["C", 0.5, 0.3333, 0.2358], ["C", 0.6667, 0.6667, 0.2358], ["C", 0.8333, 0.0, 0.2358], ["C", 0.6667, 0.1667, 0.2358], ["C", 0.8333, 0.5, 0.2358], ["C", 0.0, 0.8333, 0.2358], ["C", 0.0, 0.3333, 0.2358], ["H", 0.1667, 0.6667, 0.2594], ["H", 0.3333, 0.0, 0.2594], ["H", 0.1667, 0.1667, 0.2594], ["H", 0.3333, 0.5, 0.2594], ["H", 0.5, 0.8333, 0.2594], ["H", 0.5, 0.3333, 0.2594], ["H", 0.6667, 0.6667, 0.2594], ["H", 0.8333, 0.0, 0.2594], ["H", 0.6667, 0.1667, 0.2594], ["H", 0.8333, 0.5, 0.2594], ["H", 0.0, 0.8333, 0.2594], ["H", 0.0, 0.3333, 0.2594], ["N", 0.832, 0.6598, 0.6406], ["O", 0.9875, 0.4975, 0.6392], ["O", 0.7465, 0.5465, 0.9133], ["N", 0.3417, 0.4237, 0.7422], ["O", 0.8512, 0.1691, 0.9618], ["O", 0.0597, 0.9919, 0.894], ["Ge", 0.83, 0.1288, 0.7822], ["N", 0.5106, 0.6758, 0.9124], ["N", 0.7246, 0.208, 0.7662], ["N", 0.0287, 0.0149, 0.9594], ["Ge", 0.7413, 0.4225, 0.8405], ["N", 0.8039, 0.8169, 0.6939], ["Ge", 0.6194, 0.8593, 0.9265], ["O", 0.9568, 0.2072, 0.8894], ["N", 0.7878, 0.9805, 0.755], ["Ge", 0.1622, 0.4198, 0.8074], ["Ge", 0.4977, 0.6703, 0.6548], ["O", 0.4976, 0.9979, 0.641], ["Ge", 0.3803, 0.6463, 0.8836], ["Hf", 0.6616, 0.2839, 0.7223], ["Hf", 0.0981, 0.0502, 0.8071], ["O", 0.89, 0.4924, 0.7542], ["O", 0.1233, 0.0863, 0.7545], ["N", 0.1331, 0.7403, 0.7423], ["O", 0.7909, 0.0853, 0.8192], ["O", 0.1314, 0.457, 0.6847], ["N", 0.6641, 0.8218, 0.6406], ["N", 0.6503, 0.494, 0.7103], ["O", 0.6273, 0.0059, 0.6958], ["Ge", 0.3225, 0.8199, 0.7334], ["O", 0.1991, 0.2847, 0.9172], ["O", 0.1747, 0.8497, 0.9643], ["O", 0.3532, 0.1883, 0.6392], ["N", 0.2824, 0.0009, 0.9143], ["O", 0.6161, 0.9544, 0.8658], ["O", 0.138, 0.5591, 0.7929], ["Hf", 0.3093, 0.4908, 0.9393], ["Ge", 0.2457, 0.0588, 0.8779], ["Ge", 0.4784, 0.078, 0.9086], ["O", 0.0583, 0.3452, 0.7355], ["O", 0.3392, 0.161, 0.9655], ["O", 0.8928, 0.885, 0.8009], ["Ge", 0.7892, 0.8181, 0.7688], ["O", 0.5636, 0.2646, 0.9075], ["Hf", 0.9716, 0.8082, 0.8685], ["N", 0.2994, 0.6552, 0.9616], ["O", 0.14, 0.8951, 0.7847], ["O", 0.838, 0.3846, 0.6937], ["Ge", 0.5372, 0.4798, 0.7454], ["Ge", 0.1021, 0.9041, 0.7439], ["O", 0.2717, 0.6299, 0.725], ["Ge", 0.7294, 0.3724, 0.7815], ["Hf", 0.7953, 0.9946, 0.7094], ["Hf", 0.5477, 0.4384, 0.8945], ["O", 0.1352, 0.9574, 0.7041], ["O", 0.319, 0.8564, 0.6899], ["Ge", 0.8048, 0.5176, 0.9468], ["Ge", 0.8254, 0.8174, 0.6549], ["O", 0.6192, 0.6497, 0.7655], ["N", 0.6298, 0.4891, 0.8546], ["Ge", 0.4882, 0.0211, 0.6788], ["Hf", 0.1522, 0.6741, 0.9345], ["O", 0.3354, 0.4395, 0.8098], ["Ge", 0.138, 0.8296, 0.6804], ["Hf", 0.0847, 0.5821, 0.865], ["Hf", 0.8292, 0.0329, 0.8606], ["Hf", 0.4646, 0.1022, 0.7854], ["Ge", 0.8235, 0.6739, 0.7124], ["N", 0.4281, 0.9973, 0.7461], ["O", 0.3825, 0.4866, 0.872], ["O", 0.1505, 0.957, 0.8453], ["O", 0.4259, 0.0412, 0.8693], ["N", 0.5673, 0.3346, 0.7589], ["O", 0.8231, 0.6715, 0.9656], ["O", 0.1635, 0.8476, 0.642], ["N", 0.6066, 0.2857, 0.8158], ["O", 0.5, 0.5108, 0.6388], ["O", 0.8635, 0.1995, 0.6414], ["Ge", 0.3045, 0.492, 0.7062], ["O", 0.0322, 0.6942, 0.8363], ["O", 0.6792, 0.3698, 0.6419], ["O", 0.3229, 0.1674, 0.8021], ["O", 0.1489, 0.3368, 0.9656], ["O", 0.4717, 0.6429, 0.6919], ["O", 0.8739, 0.4214, 0.8614], ["O", 0.1188, 0.4244, 0.8447], ["O", 0.0529, 0.138, 0.8431], ["O", 0.6718, 0.3554, 0.9642], ["O", 0.0449, 0.6985, 0.8971], ["O", 0.9764, 0.9771, 0.6399], ["Hf", 0.4382, 0.347, 0.8291], ["O", 0.4478, 0.9507, 0.8117], ["Ge", 0.1585, 0.2735, 0.7525], ["Hf", 0.0368, 0.5182, 0.7227], ["N", 0.9028, 0.7668, 0.7475], ["O", 0.528, 0.9664, 0.9275], ["O", 0.7917, 0.9721, 0.9121], ["O", 0.3462, 0.6671, 0.6389], ["N", 0.978, 0.5262, 0.9585], ["Ge", 0.0248, 0.2881, 0.6646], ["Ge", 0.8574, 0.5136, 0.661], ["Ge", 0.1909, 0.0172, 0.9465], ["O", 0.8291, 0.5284, 0.8049], ["O", 0.8148, 0.8405, 0.8591], ["O", 0.6546, 0.8412, 0.9636], ["N", 0.5063, 0.1866, 0.6915], ["N", 0.9735, 0.6525, 0.691], ["N", 0.1984, 0.5498, 0.9045], ["Ge", 0.4553, 0.9138, 0.8484], ["O", 0.1587, 0.3223, 0.6383], ["N", 0.3367, 0.2456, 0.8674], ["Hf", 0.4713, 0.3336, 0.6692], ["O", 0.4718, 0.4904, 0.9632], ["Hf", 0.166, 0.3009, 0.8735], ["Hf", 0.9749, 0.1431, 0.9319], ["Hf", 0.035, 0.6698, 0.7882], ["N", 0.3205, 0.732, 0.8576], ["N", 0.058, 0.2398, 0.7883], ["O", 0.3179, 0.3529, 0.6863], ["O", 0.9655, 0.1521, 0.691]]}, "structure_after_r2scan": {"lattice_angstrom": [[9.228, 5.328, 0.0], [-9.228, 5.328, 0.0], [0.0, 0.0, 45.38]], "sites_fractional": [["Si", 0.9991, 0.4983, 0.6028], ["Si", 0.1662, 0.834, 0.6054], ["Si", 0.9968, 0.9949, 0.6041], ["Si", 0.1643, 0.3285, 0.603], ["Si", 0.3337, 0.6647, 0.6032], ["Si", 0.3351, 0.167, 0.604], ["Si", 0.5002, 0.499, 0.602], ["Si", 0.6653, 0.832, 0.6033], ["Si", 0.5003, 0.9988, 0.6048], ["Si", 0.6691, 0.3369, 0.6049], ["Si", 0.8331, 0.6612, 0.6031], ["Si", 0.8392, 0.1719, 0.6055], ["C", 0.1673, 0.6674, 0.5912], ["C", 0.3337, 0.9989, 0.591], ["C", 0.1656, 0.162, 0.5904], ["C", 0.3322, 0.4972, 0.5896], ["C", 0.4996, 0.8331, 0.59], ["C", 0.5021, 0.3335, 0.59], ["C", 0.6674, 0.666, 0.5892], ["C", 0.8327, 0.0013, 0.5908], ["C", 0.6682, 0.1679, 0.5922], ["C", 0.8333, 0.4974, 0.5892], ["C", 0.0002, 0.8309, 0.5901], ["C", 0.0016, 0.3341, 0.5892], ["Si", 0.1669, 0.6672, 0.5488], ["Si", 0.333, 0.9994, 0.549], ["Si", 0.1661, 0.1652, 0.5487], ["Si", 0.3328, 0.4993, 0.5482], ["Si", 0.5001, 0.8335, 0.5484], ["Si", 0.5008, 0.3334, 0.5484], ["Si", 0.667, 0.6666, 0.5481], ["Si", 0.8331, 0.0005, 0.5488], ["Si", 0.6671, 0.1671, 0.5493], ["Si", 0.8328, 0.4993, 0.5481], ["Si", 0.0004, 0.833, 0.5486], ["Si", 1.0, 0.3332, 0.5482], ["C", 0.1667, 0.5, 0.5346], ["C", 0.3333, 0.8333, 0.5346], ["C", 0.1667, 1.0, 0.5346], ["C", 0.3333, 0.3333, 0.5346], ["C", 0.5, 0.6667, 0.5346], ["C", 0.5, 0.1667, 0.5346], ["C", 0.6667, 0.5, 0.5346], ["C", 0.8333, 0.8333, 0.5346], ["C", 0.6667, 1.0, 0.5346], ["C", 0.8333, 0.3333, 0.5346], ["C", 0.0, 0.6667, 0.5346], ["C", 0.0, 0.1667, 0.5346], ["Si", 0.1667, 0.5, 0.4929], ["Si", 0.3333, 0.8333, 0.4929], ["Si", 0.1667, 1.0, 0.4929], ["Si", 0.3333, 0.3333, 0.4929], ["Si", 0.5, 0.6667, 0.4929], ["Si", 0.5, 0.1667, 0.4929], ["Si", 0.6667, 0.5, 0.4929], ["Si", 0.8333, 0.8333, 0.4929], ["Si", 0.6667, 1.0, 0.4929], ["Si", 0.8333, 0.3333, 0.4929], ["Si", 0.0, 0.6667, 0.4929], ["Si", 0.0, 0.1667, 0.4929], ["C", 0.1667, 0.6667, 0.479], ["C", 0.3333, 0.0, 0.479], ["C", 0.1667, 0.1667, 0.479], ["C", 0.3333, 0.5, 0.479], ["C", 0.5, 0.8333, 0.479], ["C", 0.5, 0.3333, 0.479], ["C", 0.6667, 0.6667, 0.479], ["C", 0.8333, 0.0, 0.479], ["C", 0.6667, 0.1667, 0.479], ["C", 0.8333, 0.5, 0.479], ["C", 0.0, 0.8333, 0.479], ["C", 0.0, 0.3333, 0.479], ["Si", 0.1667, 0.6667, 0.4374], ["Si", 0.3333, 0.0, 0.4374], ["Si", 0.1667, 0.1667, 0.4374], ["Si", 0.3333, 0.5, 0.4374], ["Si", 0.5, 0.8333, 0.4374], ["Si", 0.5, 0.3333, 0.4374], ["Si", 0.6667, 0.6667, 0.4374], ["Si", 0.8333, 0.0, 0.4374], ["Si", 0.6667, 0.1667, 0.4374], ["Si", 0.8333, 0.5, 0.4374], ["Si", 0.0, 0.8333, 0.4374], ["Si", 0.0, 0.3333, 0.4374], ["C", 1.0, 0.5, 0.4237], ["C", 0.1667, 0.8333, 0.4237], ["C", 0.0, 0.0, 0.4237], ["C", 0.1667, 0.3333, 0.4237], ["C", 0.3333, 0.6667, 0.4237], ["C", 0.3333, 0.1667, 0.4237], ["C", 0.5, 0.5, 0.4237], ["C", 0.6667, 0.8333, 0.4237], ["C", 0.5, 1.0, 0.4237], ["C", 0.6667, 0.3333, 0.4237], ["C", 0.8333, 0.6667, 0.4237], ["C", 0.8333, 0.1667, 0.4237], ["Si", 1.0, 0.5, 0.3819], ["Si", 0.1667, 0.8333, 0.3819], ["Si", 0.0, 0.0, 0.3819], ["Si", 0.1667, 0.3333, 0.3819], ["Si", 0.3333, 0.6667, 0.3819], ["Si", 0.3333, 0.1667, 0.3819], ["Si", 0.5, 0.5, 0.3819], ["Si", 0.6667, 0.8333, 0.3819], ["Si", 0.5, 1.0, 0.3819], ["Si", 0.6667, 0.3333, 0.3819], ["Si", 0.8333, 0.6667, 0.3819], ["Si", 0.8333, 0.1667, 0.3819], ["C", 0.1667, 0.6667, 0.368], ["C", 0.3333, 0.0, 0.368], ["C", 0.1667, 0.1667, 0.368], ["C", 0.3333, 0.5, 0.368], ["C", 0.5, 0.8333, 0.368], ["C", 0.5, 0.3333, 0.368], ["C", 0.6667, 0.6667, 0.368], ["C", 0.8333, 0.0, 0.368], ["C", 0.6667, 0.1667, 0.368], ["C", 0.8333, 0.5, 0.368], ["C", 0.0, 0.8333, 0.368], ["C", 0.0, 0.3333, 0.368], ["H", 0.1667, 0.6667, 0.3445], ["H", 0.3333, 0.0, 0.3445], ["H", 0.1667, 0.1667, 0.3445], ["H", 0.3333, 0.5, 0.3445], ["H", 0.5, 0.8333, 0.3445], ["H", 0.5, 0.3333, 0.3445], ["H", 0.6667, 0.6667, 0.3445], ["H", 0.8333, 0.0, 0.3445], ["H", 0.6667, 0.1667, 0.3445], ["H", 0.8333, 0.5, 0.3445], ["H", 0.0, 0.8333, 0.3445], ["H", 0.0, 0.3333, 0.3445], ["Si", 0.9954, 0.5027, 0.9976], ["Si", 0.165, 0.8311, 0.0011], ["Si", 0.0069, 0.0017, 0.9975], ["Si", 0.1632, 0.3342, 0.0007], ["Si", 0.326, 0.6615, 0.9985], ["Si", 0.3363, 0.1704, 0.0009], ["Si", 0.4964, 0.4987, 0.9994], ["Si", 0.6682, 0.8345, 0.9994], ["Si", 0.4995, 0.9995, 0.0066], ["Si", 0.6667, 0.3376, 0.0001], ["Si", 0.8304, 0.6683, 0.001], ["Si", 0.8388, 0.1666, 0.9977], ["C", 0.1635, 0.6656, 0.0137], ["C", 0.3324, 0.9997, 0.0146], ["C", 0.1679, 0.1682, 0.0138], ["C", 0.3315, 0.5, 0.0142], ["C", 0.4977, 0.8313, 0.013], ["C", 0.5008, 0.3346, 0.0141], ["C", 0.6633, 0.667, 0.0138], ["C", 0.8372, 0.0006, 0.0125], ["C", 0.6687, 0.1675, 0.012], ["C", 0.8324, 0.5014, 0.0144], ["C", 0.0006, 0.8347, 0.0136], ["C", 0.9967, 0.3359, 0.0132], ["Si", 0.1651, 0.6653, 0.0552], ["Si", 0.3327, 0.9996, 0.0564], ["Si", 0.1666, 0.1671, 0.0552], ["Si", 0.3327, 0.4998, 0.0553], ["Si", 0.4992, 0.832, 0.0557], ["Si", 0.5001, 0.3343, 0.0555], ["Si", 0.6659, 0.6665, 0.0552], ["Si", 0.8354, 0.0003, 0.0545], ["Si", 0.6679, 0.1673, 0.0555], ["Si", 0.8336, 0.5004, 0.0554], ["Si", 0.9997, 0.8336, 0.0552], ["Si", 0.9993, 0.3342, 0.0548], ["C", 0.1667, 0.5, 0.0692], ["C", 0.3333, 0.8333, 0.0692], ["C", 0.1667, 1.0, 0.0692], ["C", 0.3333, 0.3333, 0.0692], ["C", 0.5, 0.6667, 0.0692], ["C", 0.5, 0.1667, 0.0692], ["C", 0.6667, 0.5, 0.0692], ["C", 0.8333, 0.8333, 0.0692], ["C", 0.6667, 1.0, 0.0692], ["C", 0.8333, 0.3333, 0.0692], ["C", 0.0, 0.6667, 0.0692], ["C", 0.0, 0.1667, 0.0692], ["Si", 0.1667, 0.5, 0.111], ["Si", 0.3333, 0.8333, 0.111], ["Si", 0.1667, 1.0, 0.111], ["Si", 0.3333, 0.3333, 0.111], ["Si", 0.5, 0.6667, 0.111], ["Si", 0.5, 0.1667, 0.111], ["Si", 0.6667, 0.5, 0.111], ["Si", 0.8333, 0.8333, 0.111], ["Si", 0.6667, 1.0, 0.111], ["Si", 0.8333, 0.3333, 0.111], ["Si", 0.0, 0.6667, 0.111], ["Si", 0.0, 0.1667, 0.111], ["C", 0.1667, 0.6667, 0.1249], ["C", 0.3333, 0.0, 0.1249], ["C", 0.1667, 0.1667, 0.1249], ["C", 0.3333, 0.5, 0.1249], ["C", 0.5, 0.8333, 0.1249], ["C", 0.5, 0.3333, 0.1249], ["C", 0.6667, 0.6667, 0.1249], ["C", 0.8333, 0.0, 0.1249], ["C", 0.6667, 0.1667, 0.1249], ["C", 0.8333, 0.5, 0.1249], ["C", 0.0, 0.8333, 0.1249], ["C", 0.0, 0.3333, 0.1249], ["Si", 0.1667, 0.6667, 0.1665], ["Si", 0.3333, 0.0, 0.1665], ["Si", 0.1667, 0.1667, 0.1665], ["Si", 0.3333, 0.5, 0.1665], ["Si", 0.5, 0.8333, 0.1665], ["Si", 0.5, 0.3333, 0.1665], ["Si", 0.6667, 0.6667, 0.1665], ["Si", 0.8333, 0.0, 0.1665], ["Si", 0.6667, 0.1667, 0.1665], ["Si", 0.8333, 0.5, 0.1665], ["Si", 0.0, 0.8333, 0.1665], ["Si", 0.0, 0.3333, 0.1665], ["C", 1.0, 0.5, 0.1802], ["C", 0.1667, 0.8333, 0.1802], ["C", 0.0, 0.0, 0.1802], ["C", 0.1667, 0.3333, 0.1802], ["C", 0.3333, 0.6667, 0.1802], ["C", 0.3333, 0.1667, 0.1802], ["C", 0.5, 0.5, 0.1802], ["C", 0.6667, 0.8333, 0.1802], ["C", 0.5, 1.0, 0.1802], ["C", 0.6667, 0.3333, 0.1802], ["C", 0.8333, 0.6667, 0.1802], ["C", 0.8333, 0.1667, 0.1802], ["Si", 1.0, 0.5, 0.2219], ["Si", 0.1667, 0.8333, 0.2219], ["Si", 0.0, 0.0, 0.2219], ["Si", 0.1667, 0.3333, 0.2219], ["Si", 0.3333, 0.6667, 0.2219], ["Si", 0.3333, 0.1667, 0.2219], ["Si", 0.5, 0.5, 0.2219], ["Si", 0.6667, 0.8333, 0.2219], ["Si", 0.5, 1.0, 0.2219], ["Si", 0.6667, 0.3333, 0.2219], ["Si", 0.8333, 0.6667, 0.2219], ["Si", 0.8333, 0.1667, 0.2219], ["C", 0.1667, 0.6667, 0.2358], ["C", 0.3333, 0.0, 0.2358], ["C", 0.1667, 0.1667, 0.2358], ["C", 0.3333, 0.5, 0.2358], ["C", 0.5, 0.8333, 0.2358], ["C", 0.5, 0.3333, 0.2358], ["C", 0.6667, 0.6667, 0.2358], ["C", 0.8333, 0.0, 0.2358], ["C", 0.6667, 0.1667, 0.2358], ["C", 0.8333, 0.5, 0.2358], ["C", 0.0, 0.8333, 0.2358], ["C", 0.0, 0.3333, 0.2358], ["H", 0.1667, 0.6667, 0.2594], ["H", 0.3333, 0.0, 0.2594], ["H", 0.1667, 0.1667, 0.2594], ["H", 0.3333, 0.5, 0.2594], ["H", 0.5, 0.8333, 0.2594], ["H", 0.5, 0.3333, 0.2594], ["H", 0.6667, 0.6667, 0.2594], ["H", 0.8333, 0.0, 0.2594], ["H", 0.6667, 0.1667, 0.2594], ["H", 0.8333, 0.5, 0.2594], ["H", 0.0, 0.8333, 0.2594], ["H", 0.0, 0.3333, 0.2594], ["N", 0.834, 0.6535, 0.6412], ["O", 0.9858, 0.4911, 0.6388], ["O", 0.7537, 0.5334, 0.913], ["N", 0.3694, 0.4062, 0.744], ["O", 0.8548, 0.1649, 0.9622], ["O", 0.0756, 0.9744, 0.8918], ["Ge", 0.8507, 0.1097, 0.7824], ["N", 0.5212, 0.6762, 0.9145], ["N", 0.7484, 0.1875, 0.7647], ["N", 0.0357, 0.0118, 0.9591], ["Ge", 0.7591, 0.3994, 0.8396], ["N", 0.8106, 0.8112, 0.6944], ["Ge", 0.6348, 0.8569, 0.9273], ["O", 0.9755, 0.1943, 0.8887], ["N", 0.8049, 0.9617, 0.755], ["Ge", 0.1807, 0.4015, 0.8081], ["Ge", 0.4938, 0.6593, 0.6558], ["O", 0.5027, 0.9894, 0.6406], ["Ge", 0.3958, 0.6358, 0.8849], ["Hf", 0.6637, 0.2466, 0.7204], ["Hf", 0.1166, 0.03, 0.8068], ["O", 0.9229, 0.4764, 0.7556], ["O", 0.141, 0.0681, 0.7551], ["N", 0.1492, 0.7297, 0.7405], ["O", 0.8105, 0.0714, 0.8193], ["O", 0.1265, 0.454, 0.6832], ["N", 0.6615, 0.8129, 0.6418], ["N", 0.6597, 0.4839, 0.709], ["O", 0.6422, 0.0241, 0.697], ["Ge", 0.3392, 0.8081, 0.7323], ["O", 0.2095, 0.2673, 0.918], ["O", 0.1776, 0.8436, 0.9643], ["O", 0.3549, 0.1836, 0.6393], ["N", 0.2947, 0.9883, 0.9149], ["O", 0.6341, 0.9411, 0.866], ["O", 0.1645, 0.5463, 0.794], ["Hf", 0.3215, 0.4834, 0.9385], ["Ge", 0.2616, 0.0379, 0.8768], ["Ge", 0.4902, 0.0629, 0.9091], ["O", 0.1165, 0.3458, 0.7308], ["O", 0.3436, 0.1546, 0.9654], ["O", 0.9096, 0.869, 0.8011], ["Ge", 0.8038, 0.7986, 0.7693], ["O", 0.582, 0.2485, 0.907], ["Hf", 0.9853, 0.7889, 0.867], ["N", 0.3038, 0.6451, 0.9616], ["O", 0.1511, 0.8724, 0.7841], ["O", 0.8407, 0.37, 0.6935], ["Ge", 0.561, 0.4631, 0.7455], ["Ge", 0.1105, 0.8849, 0.7434], ["O", 0.2856, 0.6161, 0.7271], ["Ge", 0.7554, 0.3516, 0.78], ["Hf", 0.8, 0.9861, 0.7099], ["Hf", 0.56, 0.4158, 0.893], ["O", 0.1447, 0.9439, 0.7041], ["O", 0.3278, 0.8418, 0.6892], ["Ge", 0.8107, 0.5108, 0.9471], ["Ge", 0.8255, 0.8103, 0.6551], ["O", 0.6371, 0.6283, 0.7675], ["N", 0.6448, 0.4647, 0.8534], ["Ge", 0.4902, 0.0127, 0.6779], ["Hf", 0.1607, 0.6682, 0.9347], ["O", 0.3502, 0.4134, 0.8124], ["Ge", 0.1439, 0.8166, 0.6798], ["Hf", 0.1002, 0.5633, 0.8652], ["Hf", 0.8475, 0.0157, 0.8609], ["Hf", 0.4879, 0.0817, 0.7851], ["Ge", 0.8293, 0.6641, 0.7116], ["N", 0.454, 0.9842, 0.7447], ["O", 0.3951, 0.4674, 0.879], ["O", 0.1689, 0.9374, 0.8438], ["O", 0.435, 0.0139, 0.8702], ["N", 0.5947, 0.3182, 0.7579], ["O", 0.8227, 0.6632, 0.9654], ["O", 0.1694, 0.8436, 0.6419], ["N", 0.6301, 0.2602, 0.8147], ["O", 0.4979, 0.5025, 0.6392], ["O", 0.8603, 0.1951, 0.6414], ["Ge", 0.3062, 0.4691, 0.7103], ["O", 0.0479, 0.6743, 0.8357], ["O", 0.6777, 0.3629, 0.642], ["O", 0.3436, 0.1437, 0.8008], ["O", 0.1525, 0.3334, 0.965], ["O", 0.4724, 0.6244, 0.6927], ["O", 0.8909, 0.4014, 0.8615], ["O", 0.1379, 0.406, 0.8455], ["O", 0.0699, 0.1182, 0.8425], ["O", 0.6759, 0.3501, 0.9644], ["O", 0.055, 0.6836, 0.896], ["O", 0.9744, 0.9711, 0.64], ["Hf", 0.4589, 0.3203, 0.8274], ["O", 0.4646, 0.9306, 0.8116], ["Ge", 0.1864, 0.2571, 0.7531], ["Hf", 0.0509, 0.5139, 0.7206], ["N", 0.9134, 0.748, 0.7469], ["O", 0.5475, 0.9658, 0.9303], ["O", 0.8072, 0.9678, 0.9128], ["O", 0.3462, 0.6615, 0.6393], ["N", 0.9838, 0.5235, 0.9589], ["Ge", 0.0209, 0.2853, 0.6645], ["Ge", 0.8558, 0.5029, 0.661], ["Ge", 0.1975, 0.0119, 0.9456], ["O", 0.8482, 0.5057, 0.8046], ["O", 0.826, 0.8205, 0.8598], ["O", 0.6666, 0.8373, 0.9644], ["N", 0.4998, 0.1733, 0.6913], ["N", 0.9779, 0.6413, 0.6906], ["N", 0.2085, 0.5421, 0.905], ["Ge", 0.4722, 0.8929, 0.8483], ["O", 0.1547, 0.3132, 0.6385], ["N", 0.3561, 0.2265, 0.8662], ["Hf", 0.4708, 0.3256, 0.6696], ["O", 0.477, 0.4843, 0.964], ["Hf", 0.1832, 0.2784, 0.8736], ["Hf", 0.9859, 0.1453, 0.9329], ["Hf", 0.0546, 0.6489, 0.7887], ["N", 0.3389, 0.7093, 0.856], ["N", 0.0768, 0.2261, 0.7874], ["O", 0.3134, 0.3365, 0.6874], ["O", 0.9616, 0.1462, 0.6908]]}, "definitions": "The barrier for holes is the channel's valence edge less the insulator's, and that for electrons is the insulator's conduction edge less the channel's. By our own rule, the glass's valence edge passes over one filled level for every 20 anions, which in oxides usually puts it 0.2 to 0.7 eV under the highest, and with nitrogen can put it further. Its conduction edge passes over up to as many empty levels that are spread over fewer than ten atoms.", "run_times": ["r²SCAN and HSE06 on the channel's crystal (8 atoms): 8 s on 16 vCPUs (Intel Xeon).", "melt, quench and vibrations of the glass with PET-MAD, 6 runs (110 atoms): 1,644 to 1,852 s each on 4 vCPUs (AMD EPYC, Intel Xeon).", "r²SCAN relaxation of the glass in the DFT code, with no result: 1,956 s on 16 vCPUs (Intel Xeon).", "r²SCAN relaxation of the glass in the DFT code, 5 runs (110 atoms): 235 to 1,003 s each on 16 vCPUs (AMD EPYC, Intel Xeon).", "levels of the glass in the DFT code, once with HSE06 and twice with dielectric-dependent PBE0, 5 runs (110 atoms): 436 to 1,195 s each on 16 vCPUs (AMD EPYC, Intel Xeon).", "melt and quench of the insulator on the channel with PET-MAD, 10 runs (288 atoms): 1,057 to 2,010 s each on 16 vCPUs (AMD EPYC, Intel Xeon).", "r²SCAN relaxation of the stack in the DFT code, 10 runs (384 atoms): 260 to 846 s each on 16 vCPUs (AMD EPYC, Intel Xeon)."]}